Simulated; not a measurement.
{"material": "amorphous C₄₀Si₂₅N₁₉H₁₆ at 2.214 g/cm³", "family": "covalent amorphous films", "design": {"base": "C", "second": "Si", "second_percent": 25, "third": "N", "third_percent": 19, "fourth": "H", "fourth_percent": 16, "packing": 79}, "nominal_atomic_percent": {"C": 40.0, "H": 16.0, "N": 19.0, "Si": 25.0}, "method": "One cell of this glass, which learned potentials quenched from the melt and DFT then relaxed. One cell's values scatter about the glass's. Springs hindered gas molecules from forming while it was hot, and where there is Si they also hinder any O from bonding to C or H. The density is an input. So fast a quench leaves far more dangling bonds than a real film has, and the composition may really crystallise or unmix. VASP then calculated the cells in r²SCAN+rVV10 at one k-point, without spin. A cell counts as relaxed if no force is over 0.15 eV/Å. A learned potential proposes how the ions follow a strain or a field, and directions in which it slides are pinned. That can leave one cell's modulus a fifth too high. The moduli are Voigt's averages, an upper bound. Neighbours are counted within 0.4 Å of the sum of their covalent radii but not across four-membered rings, and their means are over the atoms other than hydrogen. The mean bond length averages each kind of bond's median, and leaves out bonds to hydrogen. The formation energy is from the elements' crystals and molecules, whose runs had their own cutoff and k-meshes, with no correction. The electrons' responses are plain r²SCAN's. The spectrum is of independent electrons on a finer mesh, with the empty bands raised by HSE06's shift. The index is at 633 nm, from ε∞ in a finite field, with that spectrum's dispersion. A defect's absorption can pull a cell's index below √ε∞.", "check_against_measurements": {"summary": "Against measurements on deposited films, at their measured densities, this method's mean error, and its root-mean-square error in a change, were: Young's modulus 15% high and 31% (9 cases, and 4 with no value); index 31% high and 76% (10 cases, and 7 with no value); dielectric constant κ 4% low and 23% (13 cases, and 1 with no value). Over amorphous materials of all sorts, they were 1% high and 2% for 50 bond lengths, and 1% high and 13% for 53 coordination numbers. The index did no better than predicting no change. No formation energy or thermal conductivity was compared.", "properties": {"Young's modulus": {"bar": "missed, with an error in a change of 31%, against a bar of 22% and 143% for predicting no change", "least_change_taken_as_resolved": "37%"}, "dielectric constant κ": {"bar": "missed, with an error in a change of 23%, against a bar of 15% and 40% for predicting no change", "least_change_taken_as_resolved": "27%"}, "mean bond length": {"bar": "missed, with an error in a change of 2.7% among films, against a bar of 2% and 22% for predicting no change", "least_change_taken_as_resolved": "4%"}, "mean coordination number": {"bar": "missed, with an error in a change of 13% (15% among films), against a bar of 10% and 69% for predicting no change", "least_change_taken_as_resolved": "17%"}}, "failed": {"refractive index": "an error in a change of 76%, against a bar of 3.5% and 18% for predicting no change"}}, "atoms_in_the_cell": {"C": 45, "H": 18, "N": 22, "Si": 28}, "density_g_per_cm3": 2.214, "youngs_modulus_gpa": 155.365, "mean_coordination": 3.432, "mean_bond_length_angstrom": 1.707, "formation_energy_ev_per_atom": -0.109, "pressure_gpa": -0.802, "bulk_modulus_gpa": 97.916, "shear_modulus_gpa": 62.873, "hse06_gap_between_levels_at_gamma_ev": 0.583, "failures": ["It gave no response to a field. Its ε∞ was very uneven or far too large, as a level in the gap can make it, and is left out."], "structure_from_the_learned_potential": {"cubic_cell_side_angstrom": 10.743, "positions_angstrom": {"C": [[9.315, 0.244, 0.675], [3.417, 0.664, 2.47], [2.081, 0.322, 1.814], [8.712, 5.305, 0.723], [4.57, 8.97, 3.659], [2.007, 3.266, 3.149], [6.029, 7.696, 8.545], [4.224, 5.403, 5.178], [3.692, 10.384, 10.432], [2.272, 6.734, 1.951], [7.338, 2.446, 8.451], [1.028, 10.339, 2.252], [4.02, 9.507, 9.433], [4.108, 6.829, 5.276], [5.054, 8.36, 9.636], [4.299, 2.563, 10.276], [3.053, 7.654, 2.858], [5.649, 7.109, 7.273], [4.255, 2.811, 8.857], [7.945, 8.24, 10.171], [2.753, 8.726, 5.406], [3.223, 2.697, 0.44], [9.205, 4.347, 10.532], [7.385, 7.549, 8.958], [3.793, 8.672, 2.402], [3.738, 0.927, 7.23], [3.546, 7.852, 4.331], [6.54, 6.163, 6.648], [10.278, 4.302, 7.719], [9.258, 2.964, 0.077], [8.032, 4.789, 1.826], [9.845, 3.341, 5.495], [7.903, 3.424, 2.043], [8.217, 2.626, 7.239], [7.837, 6.09, 7.0], [9.325, 3.401, 6.951], [4.508, 1.475, 8.2], [3.412, 4.365, 4.882], [8.596, 2.462, 1.281], [2.02, 4.213, 4.411], [2.239, 10.142, 5.019], [8.65, 1.08, 1.675], [8.378, 6.734, 8.177], [4.579, 7.519, 6.415], [3.885, 8.832, 6.506]], "H": [[1.571, 5.181, 4.167], [9.242, 7.373, 7.923], [1.933, 8.1, 5.773], [2.453, 3.403, 0.112], [9.203, 3.844, 4.774], [5.209, 2.092, 10.652], [3.342, 3.315, 8.52], [2.642, 5.71, 2.098], [4.2, 5.693, 9.953], [5.584, 6.816, 2.223], [9.37, 6.276, 4.507], [3.885, 3.395, 5.006], [7.781, 2.637, 9.426], [8.498, 5.486, 6.398], [1.386, 2.38, 3.326], [5.965, 4.909, 8.559], [1.461, 3.795, 2.362], [1.208, 6.732, 2.216]], "N": [[0.565, 9.199, 10.285], [5.991, 9.732, 1.459], [9.961, 0.449, 4.247], [9.771, 8.167, 1.663], [5.89, 3.27, 6.336], [9.649, 0.198, 8.808], [7.912, 9.463, 3.472], [2.404, 7.134, 0.539], [10.515, 6.653, 10.012], [5.128, 2.945, 2.789], [6.86, 10.552, 9.616], [6.874, 4.578, 4.202], [2.404, 7.517, 8.844], [1.551, 10.041, 7.747], [10.64, 8.518, 4.307], [0.755, 4.468, 7.282], [7.325, 1.661, 4.273], [6.462, 7.131, 2.625], [1.03, 1.783, 6.117], [1.007, 1.167, 9.818], [8.693, 6.726, 3.91], [6.448, 0.384, 6.682]], "Si": [[6.325, 0.843, 8.372], [6.659, 3.054, 3.324], [6.383, 9.187, 10.637], [0.538, 10.396, 9.038], [5.913, 4.825, 5.556], [3.635, 7.053, 10.044], [4.832, 10.594, 6.206], [2.081, 0.483, 6.55], [2.377, 0.95, 0.07], [1.193, 7.585, 10.101], [0.95, 3.566, 5.816], [8.334, 0.442, 3.44], [10.058, 1.42, 10.144], [7.002, 1.888, 5.949], [2.9, 8.991, 8.067], [3.819, 10.644, 4.131], [8.514, 10.136, 9.855], [0.632, 9.942, 4.021], [9.294, 8.241, 3.407], [7.446, 5.846, 3.202], [9.692, 5.426, 9.111], [5.851, 3.544, 8.064], [6.366, 8.833, 2.945], [10.544, 9.617, 1.075], [4.304, 10.123, 1.393], [9.192, 7.143, 0.392], [3.63, 2.526, 2.331], [10.281, 1.618, 5.332]]}}, "structure_relaxed_by_dft": {"cubic_cell_side_angstrom": 10.743, "positions_angstrom": {"C": [[9.287, 0.217, 0.647], [3.406, 0.669, 2.477], [2.072, 0.326, 1.831], [8.773, 5.305, 0.739], [4.578, 8.982, 3.684], [1.984, 3.274, 3.149], [6.025, 7.682, 8.562], [4.218, 5.408, 5.173], [3.707, 10.367, 10.416], [2.264, 6.736, 1.976], [7.342, 2.471, 8.452], [1.011, 10.352, 2.266], [4.048, 9.494, 9.424], [4.125, 6.839, 5.271], [5.062, 8.32, 9.658], [4.252, 2.557, 10.293], [3.069, 7.657, 2.864], [5.647, 7.101, 7.292], [4.24, 2.814, 8.875], [7.952, 8.249, 10.159], [2.757, 8.708, 5.4], [3.186, 2.707, 0.442], [9.293, 4.339, 10.572], [7.402, 7.562, 8.949], [3.797, 8.677, 2.392], [3.747, 0.94, 7.219], [3.55, 7.864, 4.329], [6.553, 6.171, 6.65], [10.247, 4.328, 7.703], [9.307, 2.946, 0.102], [8.042, 4.785, 1.816], [9.838, 3.35, 5.465], [7.919, 3.421, 2.036], [8.211, 2.634, 7.224], [7.856, 6.122, 6.992], [9.314, 3.404, 6.922], [4.508, 1.468, 8.201], [3.402, 4.375, 4.877], [8.618, 2.44, 1.301], [2.007, 4.229, 4.406], [2.24, 10.133, 5.021], [8.63, 1.064, 1.687], [8.378, 6.767, 8.164], [4.576, 7.509, 6.426], [3.894, 8.828, 6.498]], "H": [[1.557, 5.203, 4.163], [9.288, 7.357, 7.965], [1.93, 8.086, 5.779], [2.391, 3.368, 0.072], [9.263, 3.922, 4.737], [5.138, 2.036, 10.681], [3.333, 3.323, 8.523], [2.631, 5.709, 2.119], [4.223, 5.669, 9.985], [5.61, 6.818, 2.142], [9.382, 6.262, 4.488], [3.866, 3.393, 4.999], [7.79, 2.673, 9.424], [8.527, 5.522, 6.39], [1.368, 2.38, 3.332], [5.946, 4.917, 8.586], [1.446, 3.8, 2.35], [1.201, 6.742, 2.256]], "N": [[0.591, 9.216, 10.289], [5.997, 9.726, 1.472], [9.956, 0.423, 4.267], [9.785, 8.173, 1.66], [5.868, 3.277, 6.346], [9.651, 0.195, 8.795], [7.909, 9.445, 3.485], [2.39, 7.12, 0.556], [10.515, 6.688, 9.98], [5.115, 2.962, 2.754], [6.836, 10.554, 9.612], [6.876, 4.564, 4.201], [2.424, 7.516, 8.869], [1.57, 10.038, 7.744], [10.647, 8.496, 4.316], [0.729, 4.507, 7.283], [7.308, 1.659, 4.266], [6.458, 7.123, 2.619], [1.039, 1.796, 6.107], [1.021, 1.176, 9.794], [8.697, 6.71, 3.893], [6.456, 0.38, 6.688]], "Si": [[6.334, 0.848, 8.379], [6.648, 3.049, 3.296], [6.376, 9.189, 10.643], [0.539, 10.399, 9.024], [5.914, 4.827, 5.552], [3.642, 7.032, 10.081], [4.846, 10.597, 6.191], [2.084, 0.491, 6.546], [2.369, 0.895, 0.053], [1.197, 7.599, 10.109], [0.942, 3.57, 5.822], [8.33, 0.431, 3.427], [10.063, 1.415, 10.153], [6.988, 1.894, 5.941], [2.915, 8.976, 8.07], [3.818, 10.655, 4.134], [8.508, 10.15, 9.852], [0.629, 9.932, 4.036], [9.299, 8.229, 3.407], [7.444, 5.832, 3.189], [9.704, 5.411, 9.142], [5.855, 3.544, 8.076], [6.36, 8.823, 2.957], [10.535, 9.643, 1.066], [4.299, 10.108, 1.398], [9.201, 7.149, 0.393], [3.611, 2.522, 2.34], [10.286, 1.634, 5.299]]}}, "run_times": ["melt and quenches on learned NEPs in LAMMPS, and an anneal on PET-MAD-S 1.6, 6 runs (113 to 115 atoms): 5,341 to 6,718 s each on 4 vCPUs (AMD EPYC).", "r²SCAN+rVV10 relaxation in VASP, 6 runs (113 to 115 atoms): 482 to 1,259 s each on 16 vCPUs (AMD EPYC, Intel Xeon).", "r²SCAN response to a field in VASP, with no result, 3 runs: 81 to 86 s each on 16 vCPUs (AMD EPYC).", "r²SCAN+rVV10 elastic constants in VASP, 6 runs (113 to 115 atoms): 1,056 to 1,531 s each on 16 vCPUs (AMD EPYC, Intel Xeon).", "HSE06 levels in VASP, 4 runs (113 to 115 atoms): 101 to 910 s each on 16 vCPUs (AMD EPYC).", "r²SCAN optical spectrum in VASP, 4 runs (113 to 115 atoms): 612 to 961 s each on 16 vCPUs (AMD EPYC).", "r²SCAN response to a field in VASP (113 atoms): 2,004 s on 16 vCPUs (AMD EPYC).", "r²SCAN+rVV10 force constants in VASP (113 atoms): 845 s on 16 vCPUs (AMD EPYC)."]}